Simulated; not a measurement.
{"formula": "HfAs8O18", "space_group": "C2/c", "property": "point defect", "of": {"defect": "F on O's site", "site": ["O", "8f", 0.1955, 0.4354, 0.5558]}, "method": {"name": "HSE06 supercell at one k-point, with the atoms held where r²SCAN left them after a search in PBEsol, and corrected for its size", "program": "VASP 6.6.1, with our DFT code for the band gap and the permittivities, and pydefect 0.10.1 for the correction"}, "notes": ["VASP then ran HSE06 on three of the defect's structures and on the perfect cell, with the atoms held. Those are the states that were stable in r²SCAN or might become so, and the hybrid hasn't tested any other charge. The valence-band top is the perfect cell's highest level, moved by r²SCAN's step from its k-point to the true top, and the gap of 5.1 eV is HSE06's by our DFT code. These values leave out spin–orbit coupling, which hardly changes the ground state's gap.", "Only the nearest neighbours are listed, so longer bonds may be left out.", "The remaining notes are on the crystal's structure and ground state.", "The gap in r²SCAN is typically 20 to 30% too narrow, by our tests."], "caution": "Some of these results are doubtful; see the notes after them.", "structure": {"cell": {"a": 17.928, "b": 4.88, "c": 17.132, "beta": 98.29}, "sites": [["Hf", "4e", 0, 0.2089, 0.25], ["As", "8f", 0.0029, 0.284, 0.6007], ["As", "8f", 0.125, 0.3014, 0.4823], ["As", "8f", 0.1425, 0.2919, 0.7741], ["As", "8f", 0.1953, 0.3327, 0.1364], ["O", "8f", 0.0355, 0.0245, 0.8559], ["O", "8f", 0.0458, 0.4593, 0.1542], ["O", "8f", 0.0672, 0.1385, 0.5476], ["O", "8f", 0.0687, 0.3878, 0.9718], ["O", "8f", 0.0898, 0.4639, 0.3072], ["O", "8f", 0.0984, 0.0259, 0.7276], ["O", "8f", 0.1955, 0.4354, 0.5558], ["O", "8f", 0.2021, 0.1931, 0.8572], ["O", "8f", 0.206, 0.4108, 0.7153]], "relaxed_in": "r²SCAN", "starting_structure": "a guess, made by putting other elements into another crystal's structure, and relaxing or resizing it with learned potentials"}, "values": {"host_band_gap_eV": 5.14, "stable_charges": [1, -1], "transition_levels": [{"charges": "+1/-1", "above_valence_band_eV": 2.82, "below_conduction_band_eV": 2.32}]}, "ground_state": {"method": "r²SCAN", "program": "our DFT code", "energy_above_hull_meV_per_atom": 0, "magnetic_order": "none"}, "notes_on_the_results": {"notes": ["Charges from +1 to −1 were calculated, in a supercell of 108 atoms whose images lie 9.3 Å apart. There, at one mean-value k-point, away from Γ, VASP relaxed 13 defect structures with PBEsol, and then, with r²SCAN, the best at each charge that the defect held. A relaxation stops, often at its first step in the second functional, once it is predicted to gain under 4 meV more in the first or 8 meV in the second, and that gain is counted. One that runs out of steps may have up to 50 meV left. The size correction (after Kumagai and Oba) uses a static permittivity of 8.6 to 10.4 by axis. Of three sites it is on the one that is lowest at a charge of +1, by 0.25 and 0.42 eV in PBEsol. Its other charges were started only there, and on another site its levels may differ. Of the nine sites that O has, only three were calculated.", "As the Fermi level rises through the gap, the defect's charge goes from +1 to −1. (+1/−1) lies 2.82 eV above the valence-band top and 2.32 eV below the conduction-band bottom. It takes more than one electron at once (negative U), and there the charge 0 lies 0.73 eV higher.", "Counting from the valence-band top, the study from r²SCAN's energies, in the same gap, has (+1/−1) at 2.73 eV.", "At a charge of +1, it has 1 As at 1.80 Å, where O had 2 As at 1.78 Å (of which 1 As is now 2.42 Å away). At a charge of −1, it has 1 As at 1.77 Å, where O had 2 As at 1.78 Å (of which 1 As is now 2.56 Å away), and 2 O atoms have moved 0.7 to 0.9 Å off their sites.", "HSE06 often makes so wide a gap too narrow, by a few tenths of an eV or, in the widest, by over 2 eV, so levels may lie further from one edge or both than is given, and one just inside the true gap may be missed."], "on_the_method": {"known_error": "Twenty donors' levels were 0.13 eV from measured ones on average, but the eight deeper than 0.1 eV were 0.3 off and the worst 1.2."}}, "run_times": {"this_property": ["Our DFT code, HSE06 single point with band energies (54 atoms, 15 k-points, bands at 5 k-points): 4.8 min on 32 vCPUs (AMD EPYC).", "Our DFT code, r²SCAN single point with band energies (54 atoms, 36 k-points, bands at 4 k-points): 12 s on 16 vCPUs (AMD EPYC).", "Our DFT code, r²SCAN DFPT Γ-point phonons, permittivity and Born charges with their ground state (54 atoms, 15 k-points, further k-points of its own for the field's response): 7.5 min on 16 vCPUs (Intel Xeon).", "pydefect, finite-size charge corrections, 14 runs: 2 to 3 s each on 4 vCPUs, summing to 34 s.", "Its runs, timed or not, include those on the perfect crystal, and the semilocal search for the defect's structures."]}}